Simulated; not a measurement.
{"formula": "W2MoTe4Se2", "space_group": "P3m1", "property": "spin–orbit splittings at the band edges", "method": {"name": "r²SCAN with spin–orbit coupling", "program": "dft", "known_error": "In our tests on 11 semiconductors with no atom heavier than tellurium, r²SCAN's split-off energies were typically 5% under the measured ones (in Carrier and Wei, arXiv:cond-mat/0403409), while its gaps are usually too narrow, and its spin splittings have had only one test against measurement (Sakano et al., arXiv:1205.3005)."}, "notes": ["The bands, and so the gap, were made self-consistent with spin–orbit coupling, with no atom moved.", "The remaining notes are on the crystal's structure and ground state.", "With spin–orbit coupling a gap in r²SCAN+rVV10 is usually too narrow, so it needn't be nearer the real one than the gap without."], "caution": "The crystal's structure or ground state is in some doubt; see the notes after the results.", "values": {"r²SCAN_gap_without_the_coupling_eV": 0.19, "r²SCAN_gap_with_the_coupling_eV": 0.0}, "structure": {"cell": {"a": 3.457, "c": 21.425}, "sites": [["W", "1a", 0, 0, 0], ["W", "1b", "1/3", "2/3", 0.3355], ["Mo", "1a", 0, 0, 0.6521], ["Te", "1a", 0, 0, 0.2499], ["Te", "1a", 0, 0, 0.421], ["Te", "1b", "1/3", "2/3", 0.0855], ["Te", "1b", "1/3", "2/3", 0.9145], ["Se", "1b", "1/3", "2/3", 0.5769], ["Se", "1b", "1/3", "2/3", 0.7272]], "relaxed_in": "r²SCAN+rVV10", "starting_structure": "a calculated one from the Alexandria database"}, "ground_state": {"method": "r²SCAN+rVV10", "program": "dft", "energy_above_hull_meV_per_atom": 75, "magnetic_order": "none"}, "notes_on_the_results": {"notes": ["With the coupling any gap is under 0.05 eV in this functional, so there are no band edges to tell of.", "HSE06 with the coupling keeps a gap, of 0.12 eV.", "The remaining notes are on the crystal's structure and ground state.", "Another structure of this formula, one from the Materials Project in space group P3m1 too but with its atoms arranged differently, lies 23 meV per atom below the crystal.", "In r²SCAN+rVV10, a gap as narrow as this crystal's is often half the real one, or less.", "Spin–orbit coupling takes the ground state's density of states at the Fermi level from 0.00 to 0.02 per eV per atom."]}, "run_times": {"this_property": ["r²SCAN single point, 2 runs (9 atoms): 21 s (98 k-points) and 34 s (225 k-points) on 4 vCPUs (Intel Xeon).", "r²SCAN single point with band energies, 2 runs (9 atoms, 144 k-points): 18 s (bands at 10 k-points) and 73 s (bands at 78 k-points) on 4 vCPUs (Intel Xeon).", "r²SCAN+SOC single point with band energies (9 atoms, 144 k-points, with a search for the band edges over many further k-points): 1.7 min on 16 vCPUs (Intel Xeon).", "Together these used 37 vCPU-minutes."]}}